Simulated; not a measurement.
{"formula": "Ti3As", "space_group": "P4_2/n", "property": "Bader charges", "method": {"name": "r²SCAN, with Bader's analysis of the density", "program": "our DFT code", "known_error": "In our tests on over 100 crystals, our DFT code's and VASP's mean charges of an element differed by 0.01 e in the median, and by about 0.3 e at most, in perchlorates, where our DFT code's match a calculation with all the electrons."}, "notes": ["Sites are numbered by element in the order of the structure's list, and are given only where an element's atoms differ by 0.05 e or more.", "A Bader charge is not an oxidation state: in a salt it's usually smaller, and in an alloy it also counts how the atoms share the space.", "Our own script averages the atoms' charges, and gives any maximum of the density on a bond between two like atoms of a non-metal or metalloid to those atoms.", "Electrons between the atoms, as in an electride, count as an atom's unless the density has a maximum there."], "caution": "The crystal's structure or ground state is in some doubt; see the notes after the results.", "structure": {"origin_choice": 2, "cell": {"a": 10.135, "c": 5.109}, "sites": [["Ti", "8g", 0.0345, 0.5681, 0.2438], ["Ti", "8g", 0.1066, 0.2219, 0.0367], ["Ti", "8g", 0.145, 0.6675, 0.7123], ["As", "8g", 0.0449, 0.2087, 0.5383]], "relaxed_in": "r²SCAN", "starting_structure": "a calculated one from the Materials Project"}, "values": {"mean_charges_e": {"Ti": 0.69, "As": -2.08}, "charges_of_unlike_sites_e": {"Ti1": 0.6, "Ti2": 0.84, "Ti3": 0.64}, "mean_basin_volumes_Å3": {"Ti": 14.1, "As": 23.4}}, "ground_state": {"method": "r²SCAN", "program": "our DFT code", "energy_above_hull_meV_per_atom": 0, "magnetic_order": "antiferromagnetic"}, "notes_on_the_results": {"notes": ["The remaining notes are on the crystal's structure and ground state.", "Only some starts reach its moments, and DFT often gives such a metal moments that the real one lacks, so this one's may not be real."]}, "run_times": {"this_property": ["Our DFT code, r²SCAN single point with Bader charges (32 atoms, 180 k-points, spin-polarised): 5.8 min on 16 vCPUs (AMD EPYC)."]}}